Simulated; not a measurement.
{"formula": "Y3Mg2In4", "space_group": "C2/m", "property": "electric field gradients and quadrupole couplings", "method": {"name": "r²SCAN", "program": "dft", "known_error": "In our tests on 74 crystals, 83 quadrupole couplings of various elements lay typically 10% from the measured ones, and within 25% four times in five, though small ones can be far off."}, "notes": ["The gradients are for atoms at rest. Vzz is the tensor's principal value of largest size. A coupling is the size of eQVzz/h, for the isotope's tabulated quadrupole moment Q (Stone, IAEA, INDC(NDS)-0833, 2021). A site's number counts its element's sites in the structure's order.", "Spin–orbit coupling is left out, which can move the gradients at and beside In. In our tests it moved some heavy elements' by next to nothing, and Bi's in Bi₂Se₃ by over half."], "caution": "Some of these results are doubtful; see the notes after them.", "values": {"sites": {"Y1": {"Vzz_1e21_V_per_m2": -6.21, "asymmetry": 0.01}, "Y2": {"Vzz_1e21_V_per_m2": -5.89, "asymmetry": 0.04}, "Mg": {"Vzz_1e21_V_per_m2": 1.48, "asymmetry": 0.1, "isotope": "25Mg", "quadrupole_coupling_size_MHz": 7.1, "highest_NQR_line_MHz": 2.13}, "In1": {"Vzz_1e21_V_per_m2": 8.74, "asymmetry": 0.99, "isotope": "115In", "quadrupole_coupling_size_MHz": 163, "highest_NQR_line_MHz": 24.9}, "In2": {"Vzz_1e21_V_per_m2": 5.65, "asymmetry": 0.85, "Vzz_axis": "at 83° to its shortest bond (to Mg)", "isotope": "115In", "quadrupole_coupling_size_MHz": 105, "highest_NQR_line_MHz": 16.5}}}, "structure": {"cell": {"a": 11.18, "b": 4.912, "c": 9.256, "beta": 117.25}, "sites": [["Y", "2a", 0, 0, 0], ["Y", "4i", 0.3369, 0, 0.3321], ["Mg", "4i", 0.384, 0, 0.7148], ["In", "4i", 0.0623, 0, 0.392], ["In", "4i", 0.2853, 0, 0.9452]], "relaxed_in": "r²SCAN", "starting_structure": "a calculated one from the Alexandria database"}, "ground_state": {"method": "r²SCAN", "program": "dft", "energy_above_hull_meV_per_atom": 41, "magnetic_order": "none"}, "notes_on_the_results": {"notes": ["By Löwdin's projections, In1's p orbital along the axis of Vzz holds 0.87 electrons, and the two across it 0.97 each on average; In2's p orbital along the axis of Vzz holds 0.86 electrons, and the two across it 0.86 each on average. These counts move charge from anions to cations, so they compare only between sites with like neighbours, and to about 0.03 electron. In our tests an imbalance of under 0.2 electron followed the gradient poorly.", "At Y1, Y2 and Mg, a coarser mesh of k-points may change the gradient by up to a quarter, or by 0.04 × 10²¹ V/m² where it is small.", "Where the asymmetry is near 1, Vzz's sign and axis say little."]}, "run_times": {"this_property": ["r²SCAN single point with electric field gradients, 2 runs (9 atoms): 24 s (810 k-points) and 45 s (1,728 k-points) on 16 vCPUs (Intel Xeon).", "r²SCAN single point (9 atoms, 400 k-points): 22 s on 16 vCPUs (Intel Xeon).", "Together these used 24 vCPU-minutes."]}}